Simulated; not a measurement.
{"formula": "Na2LiLaCl6", "space_group": "R3", "property": "spin–orbit splittings at the band edges", "method": {"name": "r²SCAN with spin–orbit coupling", "program": "dft", "known_error": "In our tests on 11 semiconductors with no atom heavier than tellurium, r²SCAN's split-off energies were typically 5% under the measured ones (in Carrier and Wei, arXiv:cond-mat/0403409), while its gaps are usually too narrow, and its spin splittings have had only one test against measurement (Sakano et al., arXiv:1205.3005)."}, "notes": ["The bands, and so the gap, were made self-consistent with spin–orbit coupling, with no atom moved.", "Coordinates of k are in the reciprocal axes of the conventional cell.", "The remaining notes are on the crystal's structure and ground state.", "The gap of a halide in r²SCAN+rVV10 is typically 25 to 35% too narrow, by our tests."], "caution": "Some of these results are doubtful; see the notes after them.", "values": {"r²SCAN_gap_without_the_coupling_eV": 5.21, "r²SCAN_gap_with_the_coupling_eV": 5.11, "valence_top_at": "Γ", "conduction_bottom_at": "near k = (0, 0, 0.5)", "valence_spin_splitting_meV": 0, "valence_spin_splitting_coefficient_α_eV_Å": "under 0.05", "conduction_spin_splitting_meV": 6, "conduction_spin_splitting_coefficient_α_eV_Å": "under 0.05"}, "structure": {"cell": {"a": 6.888, "c": 18.47}, "sites": [["Na", "3a", 0, 0, 0], ["Na", "3a", 0, 0, 0.5012], ["Li", "3a", 0, 0, 0.2039], ["La", "3a", 0, 0, 0.7015], ["Cl", "9b", 0.0318, 0.3417, 0.27], ["Cl", "9b", 0.0407, 0.672, 0.7743]], "relaxed_in": "r²SCAN+rVV10", "starting_structure": "a calculated one from the Alexandria database"}, "ground_state": {"method": "r²SCAN+rVV10", "program": "dft", "energy_above_hull_meV_per_atom": 74, "magnetic_order": "none"}, "notes_on_the_results": {"notes": ["Without the coupling, the valence edge at Γ has three levels within 53 meV. With it, the second pair of levels there lies 41 meV lower than the first, and the third 138 meV lower. The closest fit to one threefold level has a split-off energy of 111 meV. That doesn't count as a value, since without the coupling another level lies only 118 meV beyond them, and may be among those pairs.", "Without the coupling, the conduction edge isn't a threefold level that lies clear of the other bands, so it gets no split-off energy.", "Spins at the valence edge: the band's two branches lie within 1 meV of each other. Near Γ they have no splitting that is linear in k, or one with a coefficient under 0.05 eV Å. The fit gives about 0.031, which is too small to be resolved here.", "Spins at the conduction edge: the band's two branches lie 5.8 meV apart. The edge lies 0.170 Å⁻¹ from Γ, where time reversal makes them meet, and 1.9 meV lower than the band there. Near Γ they have no splitting that is linear in k, or one with a coefficient under 0.05 eV Å. The fit gives about 0.021, which is too small to be resolved here."]}, "run_times": {"this_property": ["r²SCAN single point, 2 runs (10 atoms): 12 s (50 k-points) and 24 s (196 k-points) on 4 vCPUs (Intel Xeon).", "r²SCAN single point with band energies, 2 runs (10 atoms, 50 k-points): 25 s (bands at 26 k-points) and 27 s (bands at 41 k-points) on 4 vCPUs (Intel Xeon).", "r²SCAN+SOC single point with band energies (10 atoms, 50 k-points, with a search for the band edges over many further k-points): 30 s on 16 vCPUs (Intel Xeon).", "Together these used 14 vCPU-minutes."]}}